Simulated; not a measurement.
{"formula": "LaYNi2Ge2", "space_group": "P-3m1", "property": "orbital make-up of the electronic states", "method": {"name": "r²SCAN, with Löwdin's projections of the states", "program": "our DFT code", "known_error": "In our tests on 61 crystals, our DFT code and VASP agreed within 0.05 eV on a centre and 1 point on a share nine times in ten, but another choice of orbitals often changes a share by 10 to 60% of itself, and typically moves a centre by 0.1 eV, or by 0.3 for an early metal's d and 0.7 for a metal's p."}, "notes": ["Our DFT code projects the states on free atoms' orbitals, made orthogonal by Löwdin's method, and our own script averages over energy, so counts and shares are approximate.", "A shell's centre is the mean energy of the middle 80% of its filled states, over all its element's atoms, and its marks are the means around their 10% and 90% points. Its count includes its share of the bonds, so a formally empty shell has one too.", "Energies are from the Fermi level, and states are counted down to −12 eV, or −17 for La 5d, Y 4d, Ge 4s and Ge 4p. A shell may have gaps between its marks, so its centre is a mean and needn't be a level. Weight in a distant band can pull a mark far out, and the centre too.", "Densities of states are of both spins, and are converged to about 5%, except beside narrow peaks and in dips. Those at the Fermi level are averaged over about 0.1 eV, so beside a steep edge they take in its tail.", "The rest of the states lies in shells that aren't named, such as most elements' outer s, or in no orbital, as between the atoms. Most metals' empty p shells aren't projected on, so their neighbours' counts and shares take in part of that weight.", "The d shells of La and Y are wide enough to take in part of the neighbours' states, so their weight in the filled states and at the Fermi level can be too high.", "The f shell of La is empty in the free atom, so its count is mixed in from other states, and its weight in the filled states and at the Fermi level depends much on the projection."], "structure": {"cell": {"a": 4.106, "c": 8.168}, "sites": [["La", "1a", 0, 0, 0], ["Y", "1b", 0, 0, 0.5], ["Ni", "2d", "1/3", "2/3", 0.2681], ["Ge", "2d", "1/3", "2/3", 0.7355]], "relaxed_in": "r²SCAN", "starting_structure": "a calculated one from the Alexandria database"}, "values": {"filled_shells": {"La 5d": {"electrons_per_atom": 2.1, "centre_eV": -2.21, "lower_mark_eV": -7.1, "upper_mark_eV": -0.2}, "La 4f": {"electrons_per_atom": 0.2, "centre_eV": -1.34, "lower_mark_eV": -4.1, "upper_mark_eV": -0.1}, "Y 4d": {"electrons_per_atom": 2.0, "centre_eV": -2.44, "lower_mark_eV": -7.3, "upper_mark_eV": -0.3}, "Ni 3d": {"electrons_per_atom": 8.9, "centre_eV": -1.71, "lower_mark_eV": -2.8, "upper_mark_eV": -0.7}, "Ge 4s": {"electrons_per_atom": 1.4, "centre_eV": -8.66, "lower_mark_eV": -9.3, "upper_mark_eV": -5.9}, "Ge 4p": {"electrons_per_atom": 3.2, "centre_eV": -2.47, "lower_mark_eV": -4.3, "upper_mark_eV": -0.3}}, "states_at_the_fermi_level_per_eV_per_atom": 0.89, "mean_states_per_eV_per_atom_in_ranges_from_the_fermi_level": {"−1.5 to 0 eV": 1.11, "−0.3 to 0 eV": 1.17, "0 to 0.3 eV": 0.62, "0 to 1.5 eV": 0.57}, "shares_at_the_fermi_level_percent": {"Ni 3d": 36, "Ge 4p": 32, "La 5d": 14, "Y 4d": 10, "La 4f": 2, "Ge 4s": 1, "the rest": 6}, "states_at_the_fermi_level_per_eV_per_atom_of_its_element": {"La 5d": 0.72, "La 4f": 0.1, "Y 4d": 0.55, "Ni 3d": 0.97, "Ge 4s": 0.018, "Ge 4p": 0.85}}, "ground_state": {"method": "r²SCAN", "program": "our DFT code", "energy_above_hull_meV_per_atom": 26, "magnetic_order": "none"}, "notes_on_the_results": {"notes": ["Within 1.5 eV of the Fermi level the density of states, per eV and atom and averaged over about 0.1 eV, is highest (3.28) at the lower end of that range. Within 1.5 eV of the Fermi level it is lowest (0.38) at the upper end of that range."]}, "run_times": {"this_property": ["Our DFT code, r²SCAN single point with density of states (6 atoms, 500 k-points, 2,592-point k-mesh for the density of states): 13 s on 16 vCPUs (AMD EPYC)."]}}